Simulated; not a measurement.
{"formula": "Mg8Au2Ga", "space_group": "Immm", "property": "Bader charges", "method": {"name": "r²SCAN, with Bader's analysis of the density", "program": "our DFT code", "known_error": "In our tests on over 100 crystals, our DFT code's and VASP's mean charges of an element differed by 0.01 e in the median, and by about 0.3 e at most, in perchlorates, where our DFT code's match a calculation with all the electrons."}, "notes": ["Sites are numbered by element in the order of the structure's list, and are given only where an element's atoms differ by 0.05 e or more.", "A Bader charge is not an oxidation state: in a salt it's usually smaller, and in an alloy it also counts how the atoms share the space.", "Our own script averages the atoms' charges, and gives any maximum of the density on a bond between two like atoms of a non-metal or metalloid to those atoms.", "Electrons between the atoms, as in an electride, count as an atom's unless the density has a maximum there.", "The values leave out spin–orbit coupling."], "values": {"mean_charges_e": {"Mg": 1.46, "Au": -4.15, "Ga": -3.35}, "charges_of_unlike_sites_e": {"Mg1": 1.43, "Mg2": 1.39, "Mg3": 1.5}, "mean_basin_volumes_Å3": {"Mg": 7.5, "Au": 53.2, "Ga": 49.1}}, "structure": {"cell": {"a": 4.549, "b": 6.93, "c": 13.675}, "sites": [["Mg", "4g", 0, 0.2897, 0], ["Mg", "4i", 0, 0, 0.1622], ["Mg", "8l", 0, 0.2271, 0.3417], ["Au", "4j", 0.5, 0, 0.3193], ["Ga", "2b", 0, 0.5, 0.5]], "relaxed_in": "r²SCAN", "starting_structure": "a calculated one from the Alexandria database"}, "ground_state": {"method": "r²SCAN", "program": "our DFT code", "energy_above_hull_meV_per_atom": 32, "magnetic_order": "none"}, "run_times": {"this_property": ["Our DFT code, r²SCAN single point with Bader charges (11 atoms, 432 k-points): 31 s on 4 vCPUs (AMD EPYC)."]}}